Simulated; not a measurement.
{"formula": "NaCr3O8", "space_group": "C2/m", "property": "dielectric response", "method": {"name": "r²SCAN+U (U = 1 eV on Cr) finite displacements for the vibrations and the Born charges, by forces and Berry phases, and HSE06 perturbation theory for the electronic permittivity, at 0 K, in its magnetic order and averaged over that order's domains", "program": "dft", "known_error": "In our tests of this method on magnetic insulators in which HSE06 gave a value, most of them with a U, the electronic permittivity was typically 5% from the measured one (12 crystals, whose mean errors reached 10%), and the static one typically 7% (15, many measured at room temperature, whose mean errors reached 21%)."}, "notes": ["Perturbation theory here doesn't take r²SCAN with spin, so the electronic permittivity is HSE06's, on the same structure.", "The indices and the reflectance, at normal incidence, hold well below the gap and above the vibrations, and the polarisability is by Clausius and Mossotti's relation. A single permittivity is a mean over directions, and the single index and the reflectance follow from the mean electronic permittivity. The principal indices are listed lowest first, and the birefringence is their spread.", "Tensors have x along a and y in the plane of a and b, and a Born tensor is that of the atom at its site's listed position, with a row for each direction of the field. An element's sites are numbered in the structure's order.", "The listed frequencies are harmonic, at Γ and transverse, with each degenerate set given once. Stability away from Γ wasn't calculated.", "The remaining notes are on the crystal's structure and ground state.", "In our tests on oxides, the gap in r²SCAN with a U missed measured ones by 0.5 eV on average, and was about as often too wide as too narrow.", "r²SCAN+U can choose the wrong magnetic order, or give one to a crystal that really has none."], "values": {"static_permittivity": 7.54, "electronic_permittivity": 3.9, "ionic_permittivity": 3.64, "refractive_index": 1.97, "principal_refractive_indices": [1.835, 1.992, 2.086], "birefringence": 0.251, "reflectance_below_the_gap": 0.107, "electronic_polarisability_Å3_per_formula_unit": 18.4, "static_permittivity_tensor": [[7.4, 0, 0.08], [0, 9.98, 0], [0.08, 0, 5.23]], "electronic_permittivity_tensor": [[3.97, 0, -0.02], [0, 4.35, 0], [-0.02, 0, 3.37]], "born_charges_e": [{"site": "Na", "mean": 1.27, "tensor": [[1.16, 0, -0.31], [0, 1.27, 0], [0.27, 0, 1.38]]}, {"site": "Cr1", "mean": 3.86, "tensor": [[3.99, 0, 1.46], [0, 5.05, 0], [-0.52, 0, 2.55]]}, {"site": "Cr2", "mean": 3.71, "tensor": [[3.71, 0, -0.56], [0, 4.3, 0], [0.35, 0, 3.11]]}, {"site": "O1", "mean": -1.44, "tensor": [[-2.65, 0, 1.53], [0, -0.47, 0], [1.12, 0, -1.2]]}, {"site": "O2", "mean": -1.14, "tensor": [[-0.73, 0, -0.54], [0, -0.43, 0], [-1.0, 0, -2.24]]}, {"site": "O3", "mean": -1.85, "tensor": [[-1.45, -1.51, -0.5], [-1.46, -3.28, -0.8], [-0.17, -0.54, -0.82]]}], "infrared_active_frequencies_cm-1": [118, 135, 172, 175, 226, 231, 282, 296, 359, 377, 386, 422, 451, 480, 806, 832, 915, 1007], "permittivity_that_each_adds": [0.32, 0.12, 0.02, 0.21, 0.19, 0.01, 0.35, 0.7, 0.03, 0.04, 0.05, 0.13, 0.2, 0.13, 0.58, 0.28, 0.16, 0.11], "other_optical_frequencies_cm-1": [120, 125, 152, 164, 246, 291, 378, 404, 404, 435, 463, 827, 863, 944, 1043], "highest_polar_longitudinal_frequency_cm-1": 1066}, "structure": {"cell": {"a": 8.458, "b": 5.468, "c": 6.801, "beta": 89.5}, "sites": [["Na", "2a", 0, 0, 0], ["Cr", "2c", 0, 0, 0.5], ["Cr", "4i", 0.3608, 0, 0.274], ["O", "4i", 0.2263, 0, 0.4481], ["O", "4i", 0.2811, 0, 0.0637], ["O", "8j", 0.0274, 0.2478, 0.7061]], "relaxed_in": "r²SCAN+U (U = 1 eV on Cr)", "starting_structure": "a calculated one from the Materials Project"}, "ground_state": {"method": "r²SCAN+U", "program": "dft", "energy_above_hull_meV_per_atom": 0, "magnetic_order": "antiferromagnetic"}, "notes_on_the_results": {"notes": ["Of the 3.64 that the ions add to the mean permittivity, 0.70 comes from the vibration at 296 cm⁻¹ (kinetic energy 61% Cr and 38% O), 0.58 from that at 806 cm⁻¹ (63% O and 37% Cr) and 0.35 from that at 282 cm⁻¹ (76% Cr and 21% O). The lowest vibration that adds 0.1 or more is at 118 cm⁻¹ (66% Na and 31% O), and adds 0.32. The polar vibrations' mean frequency, weighted by what each adds and taken over inverse squares, is 251 cm⁻¹.", "The lowest optical vibration's kinetic energy is 66% Na and 31% O, and the highest one's 70% O and 30% Cr.", "The structure's symmetry forbids piezoelectricity.", "For comparison, the crystal was relaxed again and calculated wholly in PBEsol, with a U of 2.8 eV on Cr. Its volume there is 1.5% larger. Its gap on the k-mesh is then 1.77 eV. That gives a mean electronic permittivity of 4.67 and a static one of 8.43, with the lowest vibration at 109 cm⁻¹. That relaxation, and any run in PBEsol with phonons or Berry phases, count in this record's times, but not in its values."]}, "run_times": {"this_property": ["r²SCAN+U finite-difference Γ-point phonons with their ground state (24 atoms, 54 k-points, spin-polarised): 10 min on 16 vCPUs (AMD EPYC).", "r²SCAN+U single point with Berry-phase polarisation, 37 runs (24 atoms, 96 k-points, spin-polarised): 16 to 59 s each on 16 vCPUs (AMD EPYC), summing to 24 min.", "HSE06 single point (24 atoms, 16 k-points, spin-polarised): 37 s on 16 vCPUs (AMD EPYC).", "HSE06 DFPT permittivity and Born charges with their ground state (24 atoms, 16 k-points, further k-points of its own for the field's response, spin-polarised): 5.2 min on 32 vCPUs (AMD EPYC).", "PBEsol+U single point, 2 runs (24 atoms, spin-polarised): 8 s (36 k-points) and 17 s (140 k-points) on 16 vCPUs (AMD EPYC).", "PBEsol+U relaxation (24 atoms, 36 k-points, spin-polarised, 6 steps): 16 s on 16 vCPUs (AMD EPYC).", "PBEsol+U single point with band energies, 3 runs (24 atoms, 140 k-points, spin-polarised): from 13 s (bands at 34 k-points) to 30 s (bands at 102 k-points) on 16 vCPUs (AMD EPYC), summing to 66 s.", "PBEsol+U DFPT Γ-point phonons, permittivity and Born charges with their ground state (24 atoms, 54 k-points, further k-points of its own for the field's response, spin-polarised): 1.9 min on 16 vCPUs (AMD EPYC).", "Together these used 13 vCPU-hours."]}}